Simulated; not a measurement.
{"formula": "ZnBeTe2", "space_group": "I-42d", "property": "surface energy and band edges", "of": {"face": "(1 0 1)", "terminations": ["half a plane of Zn, with Te at 0.66 Å beneath it as cut", "half a plane of Zn, with Te at 0.79 Å beneath it as cut"]}, "method": {"name": "r²SCAN+rVV10 on a slab, with HSE06 for the band edges that are marked so", "program": "dft", "known_error": "In our tests on ten faces, ionisation energies were on average 0.4 eV off in HSE06 and 0.8 in r²SCAN, and up to 1.1 and 1.7 too low (MgO), and seven faces' affinities 0.3 and 0.4 eV off on average, and up to 0.9 and 1.2; the surface energy is untested."}, "notes": ["The band edges are the crystal's own, and leave out the face's states in the gap, which either side may hold.", "The cut leaves half of one plane on each side, and a face that ends in a whole plane can have very different values.", "The cut breaks 7.8 Zn–Te (2.63 Å) and 2.6 Be–Te (2.45 Å) bonds per nm², for the two new faces together.", "The slab's two sides differ, so its energy and stress are their means, and any pair of numbers is in the order of the terminations.", "The slab is bare and stoichiometric. A learned potential (PET-OMat) chose its cut and starting positions, from which r²SCAN+rVV10 relaxed it, with its middle held. A reconstruction may have been missed.", "The remaining notes are on the crystal's structure and ground state.", "The gap in r²SCAN+rVV10 is typically 20 to 30% too narrow, by our tests.", "With spin–orbit coupling a gap in r²SCAN+rVV10 is usually too narrow, so it needn't be nearer the real one than the gap without."], "caution": "Some of these results are doubtful; see the notes after them.", "structure": {"cell": {"a": 5.872, "c": 11.636}, "sites": [["Zn", "4a", 0, 0, 0], ["Be", "4b", 0, 0, 0.5], ["Te", "8d", 0.276, 0.25, 0.125]], "relaxed_in": "r²SCAN+rVV10", "starting_structure": "a calculated one from the Alexandria database", "slab": {"atoms": 64, "thickness_A": 21.0, "surface_cell": {"a": 7.15, "b": 10.96, "gamma": 102.2}}}, "values": {"mean_surface_energy_J_per_m2": 0.81, "ionisation_energy_eV": [5.39, 5.39], "electron_affinity_eV": [3.08, 3.07], "ionisation_energy_hse06_eV": [5.61, 5.61], "electron_affinity_hse06_eV": [2.83, 2.83], "filled_surface_states_above_valence_top_eV": 0.62, "empty_surface_states_below_conduction_bottom_eV": 0.3, "mean_tensile_surface_stress_averaged_over_directions_N_per_m": 0.1, "outer_atoms_move_out_from_slab_middle_A": [{"Zn": -0.92}, {"Zn": -0.89}]}, "ground_state": {"method": "r²SCAN+rVV10", "program": "dft", "energy_above_hull_meV_per_atom": 6, "magnetic_order": "none"}, "notes_on_the_results": {"notes": ["Relaxing moves Zn atoms by up to 1.0 Å, so the values are of a face that has rearranged, and may no longer end as it was cut.", "The values leave out spin–orbit coupling, which takes the crystal's gap from 2.32 to 2.03 eV, and can move both band edges.", "Another cut of this face gives 0.78 J/m², as the mean of its two sides.", "Another cut of this face gives 0.83 J/m²."]}, "run_times": {"this_property": ["The learned potential PET-OMat, first guess at the structure, which DFT may not use (8 atoms): 9 s on 4 vCPUs (Intel Xeon).", "The learned potential PET-OMat, screening and relaxations of candidate slabs, 3 runs (at most 128 atoms): from 39 s (1 face) to 3.6 min (13 faces) on 16 vCPUs (AMD EPYC), summing to 6.0 min.", "r²SCAN+rVV10 relaxation in a fixed cell, 10 runs (cell with vacuum): from 19 s (24 atoms, 9 k-points, 4 steps) to 1.7 min (48 atoms, 6 k-points, 12 steps) on 16 vCPUs (AMD EPYC), summing to 8.4 min.", "r²SCAN+rVV10 single point, 6 runs: from 10 s (8 atoms, 54 k-points) to 35 s (24 atoms, 9 k-points, cell with vacuum) on 4 vCPUs (AMD EPYC), summing to 2.1 min.", "r²SCAN+rVV10 single point, 18 runs: from 16 s (48 atoms, 3 k-points, cell with vacuum) to 3.4 min (64 atoms, 40 k-points, cell with vacuum) on 16 vCPUs (AMD EPYC), summing to 17 min.", "r²SCAN+rVV10 single point with band energies, 5 runs (cell with vacuum): from 62 s (40 atoms, 9 k-points, bands at 20 k-points) to 2.3 min (64 atoms, 8 k-points, bands at 18 k-points) on 16 vCPUs (AMD EPYC), summing to 9.4 min.", "r²SCAN+rVV10 single point with band energies, 2 runs (8 atoms, bands at 1 k-point): 7 s (75 k-points) and 8 s (32 k-points) on 4 vCPUs (AMD EPYC).", "HSE06 single point with band energies (8 atoms, 75 k-points, bands at 3 k-points): 20 s on 16 vCPUs (AMD EPYC).", "HSE06 single point, 5 runs (cell with vacuum): from 37 s (24 atoms, 4 k-points) to 1.8 min (48 atoms, 4 k-points) on 16 vCPUs (AMD EPYC), summing to 7.1 min.", "Together these used 13 vCPU-hours.", "These runs were for 5 cuts of its faces together."]}}